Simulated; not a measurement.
{"material": "Ag(111) on Sb₂O₃(100) (valentinite structure)", "family": "metal films on oxides and halides", "design": {"metal": "Ag(111)", "substrate": "Sb2O3(100)"}, "interface": "Ag(111) on Sb₂O₃(100) (valentinite structure)", "metal_structure": "fcc", "model": "A clean film on a clean face, at 0 K. It is strained to a common cell with at least six of its atoms to a layer, and never to a smaller one or a multiple of that, even where the two lattices match, so it usually meets the face at many different sites. The work of adhesion is the work to part them, or twice the metal's surface energy if that is less. The contact angle follows from it by the Young–Dupré equation.", "method": "r²SCAN+rVV10 with PAW at 450 eV, in the DFT code. The learned potential PET-MAD searched for the face's reconstruction and the film's placing, and DFT relaxed the lowest that it found, with the ceramic's lower half held and the film's outer layers rigid. There is no dipole correction. Each material's crystal and surface energy, and an insulator's band edges, were calculated once beforehand, and aren't among this design's timed runs.", "check_against_measurements": {"summary": "The work of adhesion was compared with published wetting, mostly read at second hand (Harding 1970, Ogino 1973, Li 1992, Gladkikh 2015, and others). Nearly all is of liquid drops, whose works were divided by 0.78, the median ratio of the liquids' measured tensions to the calculated surface energies. On 46 pairs, changes were 0.73 J/m² off, against 0.84 for predicting none, but changes of substrate alone were no better than predicting none, and Fe, Co and Ni on silica came out about 1 J/m² too low. So the least change is supported only for a change of metal. A single contact angle, fitted to all pairs, does better, at 0.60. Pairs that reacted in the laboratory were left out, though some are allowed here, such as Ti on MgO. The angle was not scored, and the height and the barrier are unchecked. Three pairs that were found later, on Y₂O₃ and BaTiO₃, were missed by 0.4 to 0.6 J/m², and leave those figures nearly as they are. Only 16 of the listed crystals were compared, so the rest are unchecked, as are films of Sb, Bi and compounds.", "properties": {"work of adhesion": {"bar": "missed, with an error in a change of 0.73 J/m² where at most 0.45 was allowed, and 73% of signs right where 80% were needed", "least_change_taken_as_resolved": "0.8 J/m²"}}, "failed": {"a work of adhesion's change between two substrates": "an error in a change of 0.68 J/m², against a bar of 0.45 and 0.60 for predicting no change"}}, "known_limit": "The work to part is the strained film's, while the metal's surface energy is the unstrained one. The contact angle, the cap on the work of adhesion and any interface energy therefore mix the two, and may be biased where the strain changes the film's area by over 5%, as it does in this cell. The size of that bias wasn't calculated.", "work_of_adhesion_J_per_m2": 0.35, "work_to_part_J_per_m2": 0.35, "work_to_part_before_sides_relax_J_per_m2": 0.37, "work_to_part_by_PET_MAD_J_per_m2": 0.12, "given_back_as_sides_relax_J_per_m2": {"film": 0.01, "ceramic": 0.01}, "contact_angle_degrees": 136, "metal_surface_energy_J_per_m2": 1.24, "ceramic_surface_energy_mean_of_both_faces_J_per_m2": 0.27, "first_layer_above_highest_ceramic_atom_angstrom": 2.65, "first_layer_to_nearest_ceramic_atom": {"Ag–Sb": {"least_angstrom": 2.78, "mean_angstrom": 3.83, "film_atoms": 20, "film_atoms_near_the_least": 5, "near_means_within_angstrom": 0.35}, "Ag–O": {"least_angstrom": 3.26, "mean_angstrom": 3.92, "film_atoms": 20, "film_atoms_near_the_least": 5, "near_means_within_angstrom": 0.35}}, "in_the_top_angstrom_of_a_cell_of_the_bare_face": "2 Sb and 4 O", "area_angstrom2": 133.3, "film_principal_strains": [-0.009, -0.0649], "angle_as_laid_between_film_shortest_in_plane_bond_and_face_shortest_repeat_degrees": 0.0, "k_mesh": [5, 1, 1], "electron_barrier_with_HSE06_edges_eV": 1.05, "ceramic_HSE06_gap_on_its_mesh_eV": 2.91, "barrier_range_over_the_middle_atoms_eV": 0.41, "barrier_definition": "The bulk's HSE06 conduction edge, lined up on the electrostatic potential at the slab's middle atoms, less the slab's r²SCAN+rVV10 Fermi level. The range is the span of those atoms' line-ups. That span is between single sites of a thin, relaxed slab, and isn't the mean's error. In 173 test designs the innermost atoms alone moved the mean by at most about 0.25 eV.", "bulk_HSE06_and_r2SCAN_edges_seconds_on_16_CPUs": 100, "crystals": ["Sb₂O₃ is indexed in Pccn, with a = 4.893 Å, b = 12.367 Å, c = 5.390 Å, as DFT relaxed it. It started from the Crystallography Open Database's entry 9007587, which PET-MAD relaxed first."], "structure_relaxed_by_PET_MAD": {"cell_angstrom": [[0.0, 5.39, 0.0], [-24.733, 0.0, 0.0], [0.0, 0.0, 30.164]], "elements": ["Sb", "Sb", "Sb", "Sb", "O", "O", "O", "O", "O", "O", "O", "O", "O", "O", "O", "O", "Sb", "Sb", "Sb", "Sb", "Sb", "Sb", "Sb", "Sb", "O", "O", "O", "O", "O", "O", "O", "O", "O", "O", "O", "O", "Sb", "Sb", "Sb", "Sb", "Sb", "Sb", "Sb", "Sb", "O", "O", "O", "O", "O", "O", "O", "O", "O", "O", "O", "O", "Sb", "Sb", "Sb", "Sb", "Sb", "Sb", "Sb", "Sb", "O", "O", "O", "O", "O", "O", "O", "O", "O", "O", "O", "O", "Sb", "Sb", "Sb", "Sb", "Ag", "Ag", "Ag", "Ag", "Ag", "Ag", "Ag", "Ag", "Ag", "Ag", "Ag", "Ag", "Ag", "Ag", "Ag", "Ag", "Ag", "Ag", "Ag", "Ag", "Ag", "Ag", "Ag", "Ag", "Ag", "Ag", "Ag", "Ag", "Ag", "Ag", "Ag", "Ag", "Ag", "Ag", "Ag", "Ag", "Ag", "Ag", "Ag", "Ag", "Ag", "Ag", "Ag", "Ag", "Ag", "Ag", "Ag", "Ag", "Ag", "Ag", "Ag", "Ag", "Ag", "Ag", "Ag", "Ag", "Ag", "Ag", "Ag", "Ag", "Ag", "Ag", "Ag", "Ag", "Ag", "Ag", "Ag", "Ag", "Ag", "Ag", "Ag", "Ag", "Ag", "Ag", "Ag", "Ag", "Ag", "Ag", "Ag", "Ag"], "positions_angstrom": [[-10.75, 0.976, 5.501], [-23.117, 0.976, 5.501], [-7.805, 3.672, 5.5], [-20.172, 3.672, 5.5], [-11.694, 4.693, 6.047], [-24.06, 4.693, 6.047], [-6.862, 1.998, 6.046], [-19.228, 1.998, 6.046], [-9.131, 0.167, 6.309], [-21.497, 0.167, 6.309], [-9.425, 2.862, 6.309], [-21.792, 2.862, 6.309], [-6.919, 4.584, 7.04], [-19.285, 4.584, 7.04], [-11.635, 1.888, 7.042], [-24.001, 1.888, 7.042], [-7.651, 0.999, 7.525], [-20.017, 0.999, 7.525], [-10.904, 3.694, 7.527], [-23.271, 3.694, 7.527], [-4.608, 4.412, 7.855], [-16.975, 4.412, 7.855], [-1.578, 1.716, 7.853], [-13.944, 1.716, 7.853], [-5.47, 0.794, 8.401], [-17.837, 0.794, 8.401], [-0.717, 3.489, 8.399], [-13.083, 3.489, 8.399], [-3.106, 5.287, 8.916], [-15.473, 5.287, 8.916], [-3.081, 2.593, 8.913], [-15.448, 2.593, 8.913], [-0.725, 0.786, 9.392], [-13.091, 0.786, 9.392], [-5.461, 3.481, 9.393], [-17.828, 3.481, 9.393], [-1.575, 4.426, 9.948], [-13.942, 4.426, 9.948], [-4.608, 1.731, 9.948], [-16.975, 1.731, 9.948], [-10.747, 0.958, 10.388], [-23.106, 0.948, 10.38], [-7.807, 3.645, 10.401], [-20.163, 3.664, 10.401], [-11.634, 4.61, 10.944], [-23.995, 4.602, 10.941], [-6.916, 1.911, 10.966], [-19.276, 1.928, 10.964], [-9.24, 0.08, 11.428], [-21.595, 0.084, 11.419], [-9.322, 2.77, 11.424], [-21.672, 2.779, 11.43], [-6.926, 4.562, 11.971], [-19.274, 4.594, 11.964], [-11.649, 1.882, 11.944], [-23.992, 1.865, 11.946], [-7.757, 0.981, 12.52], [-20.128, 1.002, 12.515], [-10.807, 3.681, 12.507], [-23.172, 3.675, 12.508], [-4.794, 4.332, 12.723], [-17.149, 4.402, 12.734], [-1.392, 1.641, 12.689], [-13.778, 1.693, 12.708], [-5.494, 0.753, 13.27], [-17.859, 0.815, 13.283], [-0.688, 3.454, 13.227], [-13.061, 3.504, 13.226], [-3.277, 5.219, 13.936], [-15.639, 5.279, 13.961], [-2.906, 2.534, 13.89], [-15.267, 2.585, 13.954], [-0.687, 0.625, 14.221], [-13.047, 0.691, 14.231], [-5.485, 3.317, 14.261], [-17.864, 3.394, 14.264], [-1.679, 4.341, 14.728], [-14.034, 4.402, 14.728], [-4.47, 1.646, 14.74], [-16.867, 1.725, 14.771], [-13.622, 1.662, 17.386], [-13.638, 4.353, 17.465], [-16.129, 3.025, 17.514], [-18.633, 1.662, 17.381], [-16.128, 5.715, 17.422], [-18.606, 4.357, 17.313], [-21.073, 3.03, 17.387], [-23.531, 1.691, 17.382], [-21.073, 5.725, 17.308], [-23.514, 4.387, 17.34], [-25.997, 3.06, 17.338], [-28.488, 1.697, 17.474], [-25.994, 5.769, 17.463], [-28.507, 4.39, 17.49], [-30.989, 3.066, 17.378], [-33.438, 1.69, 17.288], [-30.987, 5.749, 17.346], [-33.441, 4.386, 17.39], [-11.154, 3.03, 17.331], [-11.156, 5.728, 17.389], [-12.054, 1.684, 19.842], [-12.052, 4.376, 19.85], [-14.527, 3.026, 19.89], [-17.022, 1.677, 19.898], [-14.536, 5.725, 19.852], [-17.024, 4.38, 19.859], [-19.483, 3.026, 19.844], [-21.952, 1.68, 19.861], [-19.489, 5.716, 19.825], [-21.952, 4.376, 19.847], [-24.429, 3.035, 19.82], [-26.902, 1.699, 19.853], [-24.414, 5.725, 19.867], [-26.895, 4.387, 19.88], [-29.389, 3.035, 19.88], [-31.857, 1.686, 19.815], [-29.388, 5.734, 19.883], [-31.852, 4.383, 19.863], [-34.32, 3.028, 19.844], [-34.318, 5.727, 19.861], [-10.478, 1.68, 22.311], [-10.478, 4.374, 22.311], [-12.951, 3.027, 22.311], [-15.424, 1.68, 22.311], [-12.951, 5.722, 22.311], [-15.424, 4.374, 22.311], [-17.898, 3.027, 22.311], [-20.371, 1.68, 22.311], [-17.898, 5.722, 22.311], [-20.371, 4.374, 22.311], [-22.844, 3.027, 22.311], [-25.317, 1.68, 22.311], [-22.844, 5.722, 22.311], [-25.317, 4.374, 22.311], [-27.791, 3.027, 22.311], [-30.264, 1.68, 22.311], [-27.791, 5.722, 22.311], [-30.264, 4.374, 22.311], [-32.737, 3.027, 22.311], [-32.737, 5.722, 22.311], [-13.775, 1.68, 24.664], [-13.775, 4.374, 24.664], [-16.249, 3.027, 24.664], [-18.722, 1.68, 24.664], [-16.249, 5.722, 24.664], [-18.722, 4.374, 24.664], [-21.195, 3.027, 24.664], [-23.668, 1.68, 24.664], [-21.195, 5.722, 24.664], [-23.668, 4.374, 24.664], [-26.142, 3.027, 24.664], [-28.615, 1.68, 24.664], [-26.142, 5.722, 24.664], [-28.615, 4.374, 24.664], [-31.088, 3.027, 24.664], [-33.562, 1.68, 24.664], [-31.088, 5.722, 24.664], [-33.562, 4.374, 24.664], [-11.302, 3.027, 24.664], [-11.302, 5.722, 24.664]]}, "structure_relaxed_by_DFT": {"cell_angstrom": [[0.0, 5.39, 0.0], [-24.733, 0.0, 0.0], [0.0, 0.0, 30.164]], "elements": ["Sb", "Sb", "Sb", "Sb", "O", "O", "O", "O", "O", "O", "O", "O", "O", "O", "O", "O", "Sb", "Sb", "Sb", "Sb", "Sb", "Sb", "Sb", "Sb", "O", "O", "O", "O", "O", "O", "O", "O", "O", "O", "O", "O", "Sb", "Sb", "Sb", "Sb", "Sb", "Sb", "Sb", "Sb", "O", "O", "O", "O", "O", "O", "O", "O", "O", "O", "O", "O", "Sb", "Sb", "Sb", "Sb", "Sb", "Sb", "Sb", "Sb", "O", "O", "O", "O", "O", "O", "O", "O", "O", "O", "O", "O", "Sb", "Sb", "Sb", "Sb", "Ag", "Ag", "Ag", "Ag", "Ag", "Ag", "Ag", "Ag", "Ag", "Ag", "Ag", "Ag", "Ag", "Ag", "Ag", "Ag", "Ag", "Ag", "Ag", "Ag", "Ag", "Ag", "Ag", "Ag", "Ag", "Ag", "Ag", "Ag", "Ag", "Ag", "Ag", "Ag", "Ag", "Ag", "Ag", "Ag", "Ag", "Ag", "Ag", "Ag", "Ag", "Ag", "Ag", "Ag", "Ag", "Ag", "Ag", "Ag", "Ag", "Ag", "Ag", "Ag", "Ag", "Ag", "Ag", "Ag", "Ag", "Ag", "Ag", "Ag", "Ag", "Ag", "Ag", "Ag", "Ag", "Ag", "Ag", "Ag", "Ag", "Ag", "Ag", "Ag", "Ag", "Ag", "Ag", "Ag", "Ag", "Ag", "Ag", "Ag"], "positions_angstrom": [[-10.75, 0.976, 5.501], [-23.117, 0.976, 5.501], [-7.805, 3.672, 5.5], [-20.172, 3.672, 5.5], [-11.694, 4.693, 6.047], [-24.06, 4.693, 6.047], [-6.862, 1.998, 6.046], [-19.228, 1.998, 6.046], [-9.131, 0.167, 6.309], [-21.497, 0.167, 6.309], [-9.425, 2.862, 6.309], [-21.792, 2.862, 6.309], [-6.919, 4.584, 7.04], [-19.285, 4.584, 7.04], [-11.635, 1.888, 7.042], [-24.001, 1.888, 7.042], [-7.651, 0.999, 7.525], [-20.017, 0.999, 7.525], [-10.904, 3.694, 7.527], [-23.271, 3.694, 7.527], [-4.608, 4.412, 7.855], [-16.975, 4.412, 7.855], [-1.578, 1.716, 7.853], [-13.944, 1.716, 7.853], [-5.47, 0.794, 8.401], [-17.837, 0.794, 8.401], [-0.717, 3.489, 8.399], [-13.083, 3.489, 8.399], [-3.106, 5.287, 8.916], [-15.473, 5.287, 8.916], [-3.081, 2.593, 8.913], [-15.448, 2.593, 8.913], [-0.725, 0.786, 9.392], [-13.091, 0.786, 9.392], [-5.461, 3.481, 9.393], [-17.828, 3.481, 9.393], [-1.575, 4.426, 9.948], [-13.942, 4.426, 9.948], [-4.608, 1.731, 9.948], [-16.975, 1.731, 9.948], [-10.733, 0.963, 10.408], [-23.092, 0.948, 10.399], [-7.81, 3.649, 10.417], [-20.17, 3.665, 10.415], [-11.623, 4.617, 10.949], [-23.985, 4.604, 10.947], [-6.92, 1.913, 10.965], [-19.282, 1.928, 10.962], [-9.231, 0.094, 11.45], [-21.584, 0.092, 11.434], [-9.322, 2.785, 11.442], [-21.68, 2.787, 11.438], [-6.911, 4.566, 11.964], [-19.269, 4.588, 11.964], [-11.651, 1.891, 11.939], [-23.993, 1.864, 11.943], [-7.728, 0.977, 12.527], [-20.1, 0.996, 12.519], [-10.82, 3.683, 12.513], [-23.186, 3.668, 12.514], [-4.764, 4.346, 12.718], [-17.134, 4.394, 12.725], [-1.402, 1.645, 12.677], [-13.795, 1.702, 12.69], [-5.458, 0.774, 13.235], [-17.827, 0.826, 13.232], [-0.712, 3.47, 13.178], [-13.091, 3.522, 13.182], [-3.255, 5.203, 13.928], [-15.619, 5.259, 13.922], [-2.915, 2.517, 13.861], [-15.28, 2.565, 13.929], [-0.676, 0.643, 14.195], [-13.046, 0.709, 14.2], [-5.481, 3.34, 14.236], [-17.856, 3.404, 14.255], [-1.64, 4.358, 14.714], [-14.008, 4.423, 14.711], [-4.485, 1.675, 14.731], [-16.883, 1.727, 14.756], [-13.641, 1.659, 17.43], [-13.65, 4.352, 17.468], [-16.14, 3.017, 17.51], [-18.635, 1.663, 17.437], [-16.141, 5.713, 17.465], [-18.62, 4.358, 17.281], [-21.083, 3.027, 17.342], [-23.54, 1.693, 17.351], [-21.081, 5.721, 17.339], [-23.529, 4.387, 17.373], [-26.017, 3.06, 17.394], [-28.502, 1.696, 17.483], [-26.01, 5.76, 17.469], [-28.514, 4.391, 17.497], [-31.0, 3.053, 17.388], [-33.451, 1.688, 17.337], [-31.0, 5.74, 17.403], [-33.452, 4.384, 17.349], [-11.168, 3.023, 17.366], [-11.168, 5.72, 17.369], [-12.057, 1.681, 19.83], [-12.064, 4.376, 19.834], [-14.538, 3.024, 19.875], [-17.032, 1.676, 19.897], [-14.546, 5.719, 19.855], [-17.04, 4.374, 19.838], [-19.499, 3.026, 19.82], [-21.962, 1.68, 19.821], [-19.499, 5.714, 19.821], [-21.956, 4.374, 19.829], [-24.433, 3.034, 19.817], [-26.91, 1.695, 19.85], [-24.42, 5.726, 19.842], [-26.9, 4.386, 19.875], [-29.4, 3.036, 19.864], [-31.864, 1.689, 19.826], [-29.396, 5.734, 19.874], [-31.87, 4.383, 19.838], [-34.325, 3.032, 19.827], [-34.327, 5.728, 19.828], [-10.482, 1.683, 22.266], [-10.482, 4.377, 22.266], [-12.956, 3.03, 22.266], [-15.429, 1.683, 22.266], [-12.956, 5.725, 22.266], [-15.429, 4.377, 22.266], [-17.902, 3.03, 22.266], [-20.376, 1.683, 22.266], [-17.902, 5.725, 22.266], [-20.376, 4.377, 22.266], [-22.849, 3.03, 22.266], [-25.322, 1.683, 22.266], [-22.849, 5.725, 22.266], [-25.322, 4.377, 22.266], [-27.796, 3.03, 22.266], [-30.269, 1.683, 22.266], [-27.796, 5.725, 22.266], [-30.269, 4.377, 22.266], [-32.742, 3.03, 22.266], [-32.742, 5.725, 22.266], [-13.78, 1.682, 24.619], [-13.78, 4.377, 24.619], [-16.254, 3.03, 24.619], [-18.727, 1.682, 24.619], [-16.254, 5.725, 24.619], [-18.727, 4.377, 24.619], [-21.2, 3.03, 24.619], [-23.674, 1.682, 24.619], [-21.2, 5.725, 24.619], [-23.674, 4.377, 24.619], [-26.147, 3.03, 24.619], [-28.62, 1.682, 24.619], [-26.147, 5.725, 24.619], [-28.62, 4.377, 24.619], [-31.094, 3.03, 24.619], [-33.567, 1.682, 24.619], [-31.094, 5.725, 24.619], [-33.567, 4.377, 24.619], [-11.307, 3.03, 24.619], [-11.307, 5.725, 24.619]]}, "run_times": ["search of a film's placings with PET-MAD (160 atoms): 108 s on 16 vCPUs (AMD EPYC).", "r²SCAN+rVV10 relaxation of a slab, 5 runs (80 to 160 atoms): 47 to 475 s each on 16 vCPUs (AMD EPYC, Intel Xeon).", "r²SCAN+rVV10 levels of a slab (160 atoms): 141 s on 16 vCPUs (AMD EPYC)."]}